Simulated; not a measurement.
{"formula": "NaCrP2S6", "space_group": "P2_1/c", "property": "effective masses", "method": {"name": "r²SCAN without spin–orbit coupling or phonons, as the bare bands' conductivity masses, averaged over each edge's carriers at 300 K", "program": "The DFT code and BoltzTraP2 26.3.1", "known_error": "We have no test on magnets or on bands as narrow as its electrons' and holes', whose masses depend strongly on the functional, and whose real carriers often hop as small polarons."}, "notes": ["A carrier's mass is the harmonic mean over directions.", "The distance to the next band is the least at one k-point, among the states within 0.1 eV of the edge.", "The moments are held in their order, which a real crystal may have lost at 300 K. Another order, even of nearly the same energy, can halve or double a heavy mass.", "Values are capped at 50 mₑ. A heavier mass is only rough, and the interpolation's noise can make it far too light.", "Coordinates of k are in the reciprocal axes of the conventional cell.", "The remaining notes are on the crystal's structure and ground state.", "r²SCAN can choose the wrong magnetic order, or give one to a crystal that really has none."], "caution": "Some of these results are doubtful; see the notes after them.", "values": {"electron_mass_mₑ": 13, "electron_masses_by_direction_mₑ": {"along b": 5.5, "along a": 22, "normal to the ab plane": "over 50"}, "electron_density_of_states_mass_mₑ": 11, "effective_density_of_conduction_states_at_300_K_per_cm3": 8.8e+20, "conduction_bottom_at": "near k = (0.5, 0.38, −0.48)", "distance_to_the_next_conduction_band_of_its_spin_eV": 0.0, "hole_mass_mₑ": 7.3, "hole_masses_by_direction_mₑ": {"along b": 4.0, "at 3° from a": 8.1, "at 3° from the normal to the ab plane": 27}, "hole_density_of_states_mass_mₑ": 9.3, "effective_density_of_valence_states_at_300_K_per_cm3": 7.2e+20, "valence_top_at": "near k = (0.5, 0.38, −0.48)", "distance_to_the_next_valence_band_of_its_spin_eV": 0.0}, "structure": {"cell": {"a": 7.309, "b": 5.91, "c": 22.472, "beta": 108.63}, "sites": [["Na", "4e", 0.241, 0.0683, 0.2786], ["Cr", "4e", 0.0236, 0.7484, 0.5396], ["P", "4e", 0.0837, 0.7426, 0.8852], ["P", "4e", 0.2276, 0.2433, 0.1283], ["S", "4e", 0.1558, 0.0892, 0.397], ["S", "4e", 0.1517, 0.6187, 0.3153], ["S", "4e", 0.1871, 0.5798, 0.4713], ["S", "4e", 0.2306, 0.0803, 0.547], ["S", "4e", 0.2835, 0.5905, 0.6248], ["S", "4e", 0.3726, 0.1039, 0.7067]], "relaxed_in": "r²SCAN", "starting_structure": "a calculated one from the Materials Cloud three-dimensional crystals database, as copied in the data set Massive Atomic Diversity"}, "ground_state": {"method": "r²SCAN", "program": "dft", "energy_above_hull_meV_per_atom": 12, "magnetic_order": "antiferromagnetic"}, "notes_on_the_results": {"notes": ["Electrons, whose edge lies at a point near k = (0.5, 0.38, −0.48): 5.47 mₑ along b, 21.9 along a and 170 normal to the ab plane, with a harmonic mean of 12.8. Their density-of-states mass, with all bands and valleys, is 10.7 mₑ. At the edge's own wavevector, the next band of its spin lies 0.01 eV higher. Among the states within 0.1 eV of the edge, that vertical distance falls to zero.", "HSE06 puts the conduction bottom at zone-boundary point k = (0.5, 0.5, 0), so the electrons' masses may differ from these.", "HSE06 puts the valence top at zone-boundary point k = (0.5, 0.5, 0), so the holes' masses may differ from these.", "The remaining notes are on the crystal's structure and ground state.", "The crystal lies 12 meV per atom above another structure of this formula, one from the Materials Project in space group Fdd2.", "Without a U, the gap in r²SCAN of a compound with moments on an open d shell can be several times too narrow."]}, "run_times": {"this_property": ["r²SCAN single point with band energies, 8 runs (40 atoms, 40 k-points, spin-polarised): from 53 s (bands at 2 k-points) to 6.4 min (bands at 160 k-points) on 16 vCPUs (AMD EPYC), summing to 36 min.", "BoltzTraP2, band interpolation and Boltzmann transport (40 atoms, 32 bands, 328 irreducible k-points): 6 s on 4 vCPUs (AMD EPYC).", "Together these used 9.6 vCPU-hours."]}}